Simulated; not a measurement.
{"step": "cyclo[CH(O)CH2CH2CHCHCH]* → chd* + O*", "abbreviations": {"chd": "1,3-cyclohexadiene, C6H8"}, "face": "Rh(111)", "about": "Part of a network of reactions for the thermal atomic layer deposition of Rh on itself. The slab was cut from the crystal at rev-vdW-DF2's lattice (a = 3.811 Å), and is 6.6 Å thick, with its lowest 50% of atoms held. In rev-vdW-DF2's tests of this slab with Cl, CO and an adatom, a finer k-mesh than the energies' moved an energy of adsorption by up to 0.01 eV (0.6%), a wider cell (where the site was the same) by 0.04 eV (2.1%), and more held layers by 0.06 eV (3.0%), where the percentages are of those energies' mean size. The clean slab has no moment in rev-vdW-DF2, but r²SCAN+rVV10 has a magnetic state that is 3 meV an atom lower, which isn't used.", "method": "Plane-wave PAW DFT in our DFT code. rev-vdW-DF2 made the structures and vibrations, from starts that learned potentials proposed, and r²SCAN+rVV10, optB88-vdW and RPBE are single points on those structures. optB88-vdW is close kin to rev-vdW-DF2, so their agreement shows little, and RPBE has no dispersion, so it binds large fragments too weakly. A star marks what is adsorbed. Each fragment is alone in its cell on a clean face, where a film that grows is crowded and rough. Energies are electronic, with no zero-point energy unless they say so. The slab is Rh64, with its lowest 32 atoms held, in a cell of 1.01 nm² by 25 Å, with a dipole correction. Its k-mesh is 2×2 shifted for structures and 3×3 shifted for energies, which are extrapolated from a Gaussian smearing of 0.2 eV. Each energy had a search for lower electronic states. rev-vdW-DF2's also tested for a magnet, and the other methods have spin only where it found one. Wavenumbers are with the slab held still, so by the reduced mass the stretch of a bond to one of its atoms is too low, by up to about half where that atom is much the lighter. Reactants and products are each at their lowest found, and apart, from runs that aren't among those timed here. Atoms count as bonded within 1.22 times the sum of their covalent radii plus 0.1 Å, and hollows of different stacking aren't told apart.", "search": "The learned potential PET-MAD began 18 scans and 40 guesses with the bonds half made, and refined the lowest, which it also tried at 24 other places. Another learned potential climbed from 32 copies of the lowest tops. DFT tried 3 of the lowest paths, and a lower one may exist. Moves between sites and conformers are taken to be faster than the step. One calculator jumped between all these structures, which is the likely cause of any warning on its trajectory's energy.", "known_errors": ["Against 15 barriers of small molecules on Ru, Rh, Ir and NiAl, derived from measurements (three are those of functionals that match molecular beams, one of them RPBE), the mean absolute error was 0.41 eV (46% of the mean size) in rev-vdW-DF2, 0.50 (55%) in r²SCAN+rVV10, 0.35 (39%) in optB88-vdW and 0.16 (18%) in RPBE. On average rev-vdW-DF2 put the 7 from the gas 0.56 eV (77%) too low, the 5 splittings on the surface 0.29 eV (31%) too low and the 3 recombinations 0.28 eV (22%) too high. In rev-vdW-DF2, 29 differences between them of over 0.2 eV (0.87 on average) were 58% off, and 86% had the right sign. So rev-vdW-DF2 missed our pass mark (0.2 eV and 25%, with differences under 50% off and 85% right in sign). RPBE met it. Trends between faces are barely tested. No measured case had a halogen, a precursor or a large ligand, or was on Mo or a silicide.", "A random 162 steps were searched again on PET-MAD alone, about three times as hard and from another seed. In rev-vdW-DF2 its top was over 0.1 eV lower (about 14% of a typical barrier) in 24, and that much higher in 11. Only 10 of the lower ones were converged saddles that lead to the products, and those were at most 0.5 eV lower.", "As a test of the program alone, VASP made r²SCAN+rVV10 single points on the same structures for 1099 steps of smaller fragments without spin. Its barriers differed from our DFT code's by a mean 0.004 eV (0.6% of their mean size), and by at most 0.03."], "outcome": "The top is a saddle that was converged on DFT's forces, with a negative curvature along its mode. DFT relaxations from its two sides gave the structures before and after it. Those could stop at 0.05 eV/Å, so either may be a shelf and no true minimum.", "top_above_the_reactants_eV": {"rev-vdW-DF2": 0.7, "r²SCAN+rVV10": 0.79, "optB88-vdW": 0.67, "RPBE": 0.72, "range": "0.12 eV, 17% of their mean size (0.12 eV without RPBE)"}, "reaction_energy_eV": {"rev-vdW-DF2": -0.48, "r²SCAN+rVV10": -0.51, "optB88-vdW": -0.45, "RPBE": -0.4, "range": "0.11 eV, 24% of their mean size (0.06 eV without RPBE)", "signs": "agree"}, "rates": {"about": "By transition-state theory, at kT/h over the highest in free energy of the top and the two sides, with no tunnelling, diffusion or count of equivalent paths. Where two fragments meet, a constant is per site, and is to be multiplied by both coverages. The adsorbate's atoms vibrate harmonically on a rigid slab, with imaginary modes and those under 50 cm⁻¹ raised to that, which understates the entropy of what is loosely bound.", "°C": [200, 300, 400], "forward": {"rev-vdW-DF2_zero_point_change_to_the_top_eV": -0.08, "rev-vdW-DF2_prefactor_over_the_top_at_300_°C_per_s": "1.5e+13", "log10_rate_constant_per_s": {"rev-vdW-DF2": [6.5, 7.7, 8.6], "r²SCAN+rVV10": [5.6, 7.0, 8.0], "optB88-vdW": [6.8, 8.0, 8.8], "RPBE": [6.3, 7.5, 8.5], "range": [1.2, 1.0, 0.8], "range_without_RPBE": [1.2, 1.0, 0.8]}}, "backward": {"rev-vdW-DF2_zero_point_change_to_the_top_eV": 0.0, "rev-vdW-DF2_prefactor_over_the_top_at_300_°C_per_s": "1.5e+13", "log10_rate_constant_per_s": {"rev-vdW-DF2": [0.6, 2.9, 4.4], "r²SCAN+rVV10": [-0.6, 1.8, 3.6], "optB88-vdW": [1.2, 3.3, 4.8], "RPBE": [1.2, 3.4, 4.9], "range": [1.8, 1.6, 1.3], "range_without_RPBE": [1.8, 1.5, 1.2]}}}, "in_rev-vdW-DF2": {"apart": {"cyclo[CH(O)CH2CH2CHCHCH]*": "O to 2 Rh; C to 1 Rh (×3)", "chd*": "C to 1 Rh (×4)", "O*": "O to 3 Rh"}, "along_the_path": {"before": {"eV_against_the_top_on_the_structures_mesh": -0.66, "parting_O1–C2_Å": 1.45, "bonded": "O to 2 Rh; C to 1 Rh (×3)"}, "top": {"eV_against_the_top_on_the_structures_mesh": 0.0, "parting_O1–C2_Å": 2.02, "bonded": "O to 3 Rh; C to 1 Rh (×3)"}, "after": {"eV_against_the_top_on_the_structures_mesh": -1.11, "parting_O1–C2_Å": 3.92, "bonded": "O to 3 Rh; C to 1 Rh (×4)"}}, "at_the_top": {"bonds_to_the_slab_Å": {"O1–Rh(s)": [2.02, 2.04, 2.19], "C4–Rh(s)": [2.21], "C6–Rh(s)": [2.25], "C8–Rh(s)": [2.18]}, "own_bonds_Å": {"C2–C4": 1.43, "C4–C6": 1.47, "C6–C8": 1.42, "C8–C10": 1.52, "C2–C13": 1.5, "C10–C13": 1.54}, "bader_charge_e": -0.6, "bader_charges_e": {"O1": -0.78, "C2": 0.1, "C4": -0.1, "C6": -0.09, "C8": -0.08, "C10": 0.03, "C13": 0.05}, "work_function_eV": {"clean": 5.43, "with_it": 4.21}, "d_band_centre_of_the_bonded_atoms_when_clean_eV": -1.77, "largest_move_of_a_slab_atom_Å": 0.21, "wavenumbers_cm-1": "394i 81 93 117 193 207 246 326 344 394 443 504 534 544 698 725 785 813 869 879 913 934 949 999 1051 1105 1130 1149 1209 1256 1292 1332 1357 1360 1372 1398 1423 2688 2872 2957 2970 2981 2982 3036 3078", "structure_Å": "O1 0.00 0.00 1.40; C2 1.08 -0.94 2.81; H3 1.31 0.05 3.22; C4 2.17 -1.66 2.24; H5 3.17 -1.23 2.42; C6 2.09 -3.13 2.18; H7 3.03 -3.67 2.32; C8 0.86 -3.82 2.36; H9 0.93 -4.87 2.65; C10 -0.35 -3.07 2.89; H11 -0.86 -3.69 3.65; H12 -1.12 -2.93 2.09; C13 -0.01 -1.70 3.49; H14 -0.91 -1.07 3.58; H15 0.35 -1.85 4.53; Rh(s) -0.17 -1.43 -0.03; Rh(s) -1.50 0.89 0.08; Rh(s) 1.22 0.90 0.04; Rh(s) 2.57 -1.44 0.07; Rh(s) 1.21 -3.79 0.21"}}, "run_times": ["a search for a fragment's poses with the learned potential PET-MAD (79 atoms): 471 s on 16 vCPUs (AMD EPYC).", "a search for a step's saddles with the learned potential PET-MAD (79 atoms): 1,238 s on 16 vCPUs (AMD EPYC).", "rev-vdW-DF2 search for a saddle and its ends in our DFT code, with the learned potential PET-MAD choosing the steps (79 atoms): 1,228 s on 16 vCPUs (AMD EPYC).", "rev-vdW-DF2 relaxation of a slab in our DFT code (64 atoms): 27 s on 16 vCPUs (AMD EPYC).", "rev-vdW-DF2 single point on a slab in our DFT code, with a search for lower electronic states, 3 runs (64 to 79 atoms): 18 to 384 s each on 16 vCPUs (AMD EPYC, Intel Xeon).", "r²SCAN+rVV10 single point on a slab in our DFT code, with a search for lower electronic states, 2 runs (64 to 79 atoms): 101 to 160 s each on 16 vCPUs (AMD EPYC).", "optB88-vdW single point on a slab in our DFT code, with a search for lower electronic states, 2 runs (64 to 79 atoms): 40 to 53 s each on 16 vCPUs (AMD EPYC).", "RPBE single point on a slab in our DFT code, with a search for lower electronic states, 2 runs (64 to 79 atoms): 29 to 58 s each on 16 vCPUs (AMD EPYC).", "searches for saddles and their ends with a learned potential, and not DFT (79 atoms): 19 s on one shared H100.", "rev-vdW-DF2 force constants of an adsorbate by finite differences in our DFT code, 3 runs (79 atoms): 594 to 1,381 s each on 16 vCPUs (Intel Xeon)."]}